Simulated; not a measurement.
{"formula": "Ba3Si4P6", "space_group": "P2_1/m", "property": "band gap under pressure", "method": {"name": "r²SCAN, from cells of slightly less and more volume with the shape and atoms relaxed, at 0 K", "program": "dft", "known_error": "In our tests of r²SCAN on nine mostly stiff crystals without moments, the gap's dE/d ln V was on average 1.0 eV from the measured one and its dE/dP 7 meV per GPa, though a soft crystal's error per GPa can be many times that."}, "values": {"gap_slope_with_pressure_meV_per_GPa": -26.1, "gap_slope_with_log_volume_eV": 1.41, "least_direct_gap_slope_with_log_volume_eV": 1.41, "hydrostatic_bulk_modulus_GPa": 54.0}, "structure": {"cell": {"a": 7.548, "b": 7.334, "c": 11.597, "beta": 99.36}, "sites": [["Ba", "2e", 0.0016, 0.25, 0.0062], ["Ba", "2e", 0.4124, 0.25, 0.6481], ["Ba", "2e", 0.9083, 0.25, 0.6371], ["Si", "2e", 0.3228, 0.25, 0.2974], ["Si", "2e", 0.8261, 0.25, 0.2974], ["Si", "4f", 0.4773, 0.5785, 0.9097], ["P", "2e", 0.1036, 0.25, 0.413], ["P", "2e", 0.6031, 0.25, 0.4133], ["P", "4f", 0.2024, 0.5022, 0.8178], ["P", "4f", 0.2936, 0.0023, 0.1822]], "relaxed_in": "r²SCAN", "starting_structure": "a measured one from the Crystallography Open Database"}, "ground_state": {"method": "r²SCAN", "program": "dft", "energy_above_hull_meV_per_atom": 0, "band_gap_eV": 0.69, "magnetic_order": "none"}, "notes_on_the_results": {"notes": ["With 2% less and more volume (steps of 0.02 in ln V), and the shape and atoms relaxed, the pressure changes by +1.13 and −1.03 GPa, which is a bulk modulus of 54.0 GPa. Each 1% of volume changes a by 0.27%, b by 0.50% and c by 0.23%, and the angles too.", "The r²SCAN gap changes by −30 meV when squeezed and by +27 meV when stretched, so dE/d ln V is 1.41 eV and dE/dP is −26.1 meV per GPa.", "The gap stays direct, so the least direct gap has nearly the same slope.", "The remaining notes are on the crystal's structure and ground state.", "At its size, the gap in r²SCAN is typically 20 to 40% too narrow, by our tests, and can be under half the real one."]}, "run_times": {"this_property": ["r²SCAN relaxation in a fixed cell, 7 runs (26 atoms, 60 k-points): from 14 s (1 step) to 31 s (5 steps) on 16 vCPUs (AMD EPYC), summing to 2.6 min.", "r²SCAN single point with band energies, 3 runs (26 atoms, bands at 38 k-points): from 14 s to 17 s (both of those: 36 k-points) on 16 vCPUs (AMD EPYC), summing to 47 s.", "Together these used 54 vCPU-minutes."]}}